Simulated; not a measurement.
{"formula": "YVO3", "space_group": "Imma", "property": "electric field gradients and quadrupole couplings", "method": {"name": "r²SCAN+U (U = 1 eV on V)", "program": "dft", "known_error": "In our tests on 74 crystals, none a known magnet or with a U, 83 quadrupole couplings lay typically 10% from the measured ones, but small ones can be far off, and in four salts with nearly degenerate d orbitals Fe's Mössbauer splittings were mostly 1.6 to 3 times too large."}, "notes": ["The gradients are for atoms at rest. Vzz is the tensor's principal value of largest size. A coupling is the size of eQVzz/h, for the isotope's tabulated quadrupole moment Q (Stone, IAEA, INDC(NDS)-0833, 2021). A site's number counts its element's sites in the structure's order.", "The gradients are those of the magnetic state, whose order, uneven filling of the orbitals or slight distortion can give a site a gradient or an asymmetry that the structure's symmetry forbids. Where it makes a site's atoms differ, the largest is given. An NQR line leaves out the hyperfine field of that order, which would split it.", "The remaining notes are on the crystal's structure and ground state.", "In our tests on oxides, the gap in r²SCAN with a U missed measured ones by 0.5 eV on average, and was about as often too wide as too narrow.", "r²SCAN+U can choose the wrong magnetic order, or give one to a crystal that really has none."], "caution": "The crystal's structure or ground state is in some doubt; see the notes after the results.", "values": {"sites": {"Y": {"Vzz_1e21_V_per_m2": -10.5, "asymmetry": 0.61}, "V": {"Vzz_1e21_V_per_m2": -5.73, "asymmetry": 0.7, "Vzz_axis": "at 71° to its shortest bond (to O)", "isotope": "51V", "quadrupole_coupling_size_MHz": 7.2, "highest_NQR_line_MHz": 1.46}, "O1": {"Vzz_1e21_V_per_m2": 3.42, "asymmetry": 0.45, "isotope": "17O", "quadrupole_coupling_size_MHz": 2.11, "highest_NQR_line_MHz": 0.611}, "O2": {"Vzz_1e21_V_per_m2": -1.28, "asymmetry": 0.75, "isotope": "17O", "quadrupole_coupling_size_MHz": 0.795, "highest_NQR_line_MHz": 0.219}}}, "structure": {"cell": {"a": 5.343, "b": 7.89, "c": 5.389}, "sites": [["Y", "4e", 0, 0.25, 0.4794], ["V", "4a", 0, 0, 0], ["O", "4e", 0, 0.25, 0.8857], ["O", "8g", 0.25, 0.0664, 0.25]], "relaxed_in": "r²SCAN+U (U = 1 eV on V)", "starting_structure": "a calculated one from the Alexandria database"}, "ground_state": {"method": "r²SCAN+U", "program": "dft", "energy_above_hull_meV_per_atom": 60, "magnetic_order": "antiferromagnetic"}, "notes_on_the_results": {"notes": ["By Löwdin's projections, V's d orbitals hold 3.32 electrons, and dxy + dx²−y² − (dxz + dyz)/2 − dz² is −0.55, with z along the axis of Vzz. These counts move charge from anions to cations, so they compare only between sites with like neighbours, and to about 0.03 electron. A positive imbalance makes Vzz more positive, but uneven p orbitals, which aren't counted, often outweigh it.", "The remaining notes are on the crystal's structure and ground state.", "The crystal lies 60 meV per atom above another structure of this formula, a measured one (COD 1531189) in space group Pnma.", "The electrons with a U may settle in several states, and this is the lowest that a search found in this cell."]}, "run_times": {"this_property": ["r²SCAN+U single point with electric field gradients (20 atoms, 192 k-points, spin-polarised): 17 s on 16 vCPUs (AMD EPYC).", "r²SCAN+U single point (20 atoms, 192 k-points, spin-polarised): 19 s on 16 vCPUs (AMD EPYC).", "Together these used 9.6 vCPU-minutes."]}}